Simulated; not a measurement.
{"formula": "Fe3GaAl2", "space_group": "Pmmm", "property": "orbital make-up of the electronic states", "method": {"name": "r²SCAN, with Löwdin's projections of the states", "program": "our DFT code", "known_error": "In our tests on 61 crystals, our DFT code and VASP agreed within 0.05 eV on a centre and 1 point on a share nine times in ten, but another choice of orbitals often changes a share by 10 to 60% of itself, and typically moves a centre by 0.1 eV, or by 0.3 for an early metal's d and 0.7 for a metal's p."}, "notes": ["Our DFT code projects the states on free atoms' orbitals, made orthogonal by Löwdin's method, and our own script averages over energy, so counts and shares are approximate.", "A shell's centre is the mean energy of the middle 80% of its filled states, over all its element's atoms, and its marks are the means around their 10% and 90% points. Its count includes its share of the bonds, so a formally empty shell has one too.", "Energies are from the Fermi level, and states are counted down to −12 eV, or −17 for Ga 4s, Ga 4p and Al 3p. A shell may have gaps between its marks, so its centre is a mean and needn't be a level. Weight in a distant band can pull a mark far out, and the centre too.", "Densities of states are of both spins, and are converged to about 5%, except beside narrow peaks and in dips. Those at the Fermi level are averaged over about 0.1 eV, so beside a steep edge they take in its tail.", "The rest of the states lies in shells that aren't named, such as most elements' outer s, or in no orbital, as between the atoms. Most metals' empty p shells aren't projected on, so their neighbours' counts and shares take in part of that weight.", "The remaining notes are on the crystal's structure and ground state.", "r²SCAN puts the magnetic metals Cr, Fe and Co too low in energy beside many of their compounds, so one that has been made can seem unstable, most of all where that element is among its competing phases.", "r²SCAN can give a metal moments that are too large, or that the real one lacks, and can choose the wrong order."], "caution": "The crystal's structure or ground state is in some doubt; see the notes after the results.", "structure": {"cell": {"a": 2.735, "b": 3.383, "c": 8.187}, "sites": [["Fe", "1a", 0, 0, 0], ["Fe", "2q", 0, 0, 0.3342], ["Ga", "1h", 0.5, 0.5, 0.5], ["Al", "2t", 0.5, 0.5, 0.1663]], "relaxed_in": "r²SCAN", "starting_structure": "a calculated one from the Alexandria database"}, "values": {"filled_shells": {"Fe 3d": {"electrons_per_atom": 6.9, "centre_eV": -2.4, "lower_mark_eV": -4.4, "upper_mark_eV": -0.6}, "Ga 4s": {"electrons_per_atom": 1.1, "centre_eV": -7.64, "lower_mark_eV": -10.6, "upper_mark_eV": -3.3}, "Ga 4p": {"electrons_per_atom": 2.5, "centre_eV": -4.31, "lower_mark_eV": -8.6, "upper_mark_eV": -1.3}, "Al 3p": {"electrons_per_atom": 2.4, "centre_eV": -4.19, "lower_mark_eV": -8.2, "upper_mark_eV": -1.3}}, "states_at_the_fermi_level_per_eV_per_atom": 0.22, "mean_states_per_eV_per_atom_in_ranges_from_the_fermi_level": {"−1.5 to 0 eV": 0.85, "−0.3 to 0 eV": 0.4, "0 to 0.3 eV": 0.21, "0 to 1.5 eV": 0.6}, "shares_at_the_fermi_level_percent": {"Fe 3d": 77, "Al 3p": 10, "Ga 4p": 4, "Ga 4s": 1, "the rest": 8}, "states_at_the_fermi_level_per_eV_per_atom_of_its_element": {"Fe 3d": 0.34, "Ga 4s": 0.01, "Ga 4p": 0.056, "Al 3p": 0.065}}, "ground_state": {"method": "r²SCAN", "program": "our DFT code", "energy_above_hull_meV_per_atom": 42, "magnetic_order": "antiferromagnetic"}, "notes_on_the_results": {"notes": ["Within 1.5 eV of the Fermi level the density of states, per eV and atom and averaged over about 0.1 eV, is highest (1.16) at −1.20 eV. Within 1.5 eV of the Fermi level it is lowest (0.21) at +0.10 eV.", "The remaining notes are on the crystal's structure and ground state.", "The crystal's relaxation began in space group P4/mmm with 6 atoms in the primitive cell, and didn't keep that symmetry.", "Against the structure on which the magnetic orders were first compared, the lowest one's relaxation strains the crystal by up to 11.8%."]}, "run_times": {"this_property": ["Our DFT code, r²SCAN single point with density of states (12 atoms, 539 k-points, 3,211-point k-mesh for the density of states, spin-polarised): 39 s on 16 vCPUs (AMD EPYC)."]}}